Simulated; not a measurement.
{"formula": "InAs", "crystal": "InAs", "space_group": "F-43m", "property": "how much a point defect lowers the lattice thermal conductivity", "of": {"defect": "Se on As's site", "site": "4c (0.25, 0.25, 0.25)", "charge": 1, "unpaired_electrons": 0, "guest's_distance_from_that_site_in_r²SCAN_Å": 0.0, "masses_amu": {"Se": 79.0, "As": 74.9}, "1e20_per_cm3_as_percent_of_the_atoms": 0.29}, "series": ["Defects on As's site in InAs, at a charge of +1, as scatterers of heat", "Se on As's site in InAs, at each charge, as a scatterer of heat", "Se on As's site in different crystals, at a charge of +1, as a scatterer of heat"], "method": {"programs": "VASP 6.6.1 for the forces, phono3py 4.13 for three-phonon scattering and the Boltzmann equation, FourPhonon 1.3 for four-phonon scattering, and our own scripts for the sum over the three lowest branches, isotope scattering (by Tamura's formula), relaxations, force constants and T-matrix", "steps": ["The defect's spin and starting structure were taken from a separate search of ours in VASP, among several structures. By that search's energies in r²SCAN+rVV10, set against HSE06's band edges, this is its stable charge for Fermi levels from 0 to 0.42 eV above the valence-band top, in a gap of 0.43 eV.", "It was relaxed in r²SCAN in supercells of 64 and 216 sites, and from r²SCAN's structure in HSE06 and in PBEsol in 64, each at that method's own lattice constants, in a uniform background charge. Since one k-point can distort a defect in the small supercell, r²SCAN relaxed it there with 4 symmetric ones, and the force that one alone then leaves was taken out of the other two methods' relaxations. Its distances and stretching constants are given for the large supercell in r²SCAN, and for the small one in the other two.", "In each of those, force constants were calculated for the guest and its first neighbours, and for any far-moved or spin-bearing atoms and their neighbours, by moves of ±0.02 Å, with symmetry used for equivalent atoms. In r²SCAN's small supercell that was done for the nearest 17 atoms, out to about the second neighbours, and every method takes the outer ones' part from there. HSE06 and PBEsol take the change from the small supercell to the large one from r²SCAN. Further out, to about 12 Å, the change in the force constants comes from the defect's strain and the pure crystal's third-order constants.", "Each phonon's rate of scattering is the T-matrix's, which holds to all orders for one defect in an endless crystal (after Mingo and others, 2010). It's averaged over the defect's orientations, multiplied by the concentration, and added to the phonon's other rates. A rate that is given for a frequency is a weighted mean over the phonons within about 12% of it, each scaled to it as the fourth power (or within about 20% and as the square, for the pure crystal's). So near a sharp resonance it can be far from the rate at that very frequency. Mass and bonds interfere, so their separate parts don't add up to the whole. A resonance here is a frequency at which one scattering channel's phase shift rises through an odd multiple of π/2, where that channel scatters as strongly as it can. It may be sharp or very broad, and is counted only if the shift goes on by at least 0.1π before it falls back. The shifts are found with the crystal's spectrum smoothed over about 0.2% of its highest frequency, so a resonance that needs a sharper feature of that spectrum, such as a flat band's edge, isn't counted. In 200 tests on coarser grids of frequencies and wavevectors, 96% gave the same result within 3%. In the others the lowest resonance moved by up to 60%, or was found on only one grid.", "The pure crystal was relaxed in each method, at 0 K and with no thermal expansion. HSE06's was relaxed in r²SCAN with the hybrid's change in the forces and stress added, as found in a supercell of 64 atoms.", "Its harmonic force constants come from moving each atom by ±0.02 Å, in r²SCAN in a supercell of 216 atoms. HSE06's and PBEsol's are those, plus the method's own difference from r²SCAN in 64 atoms. Each supercell has one k-point, away from Γ, and a cutoff of 420 eV. The host's In has its d shell in the PAW core. The dipoles' long-range part has VASP's Born charges in PBEsol, and the electronic permittivity in HSE06 from our DFT code. It's multiplied by 1.01 in HSE06 and 0.86 in PBEsol, as fitted to their distant force constants.", "Its third- and fourth-order constants were fitted to the forces in small, randomly shaken supercells, in r²SCAN and in PBEsol. HSE06 has no fit of its own. It takes r²SCAN's, with the third order multiplied by 1.03, the ratio of the two methods' cubic forces in one shaken supercell.", "The conductivity is the lattice's alone, with three-phonon, four-phonon and natural isotope scattering, and is a mean over directions unless one is named. Relaxation times were summed over a mesh of 29,791 wavevectors, except in the three lowest branches, which our own script summed over 6,000 distinct ones that crowd towards Γ. There the three- and four-phonon rates are interpolated, with the three-phonon ones near Γ calculated on meshes two and four times as fine. For longer waves than were calculated, both are taken to fall as the square of the frequency. What the full solution of the Boltzmann equation adds to the relaxation times' result was taken from a mesh of 9,261 wavevectors, and the tunnelling between branches was added."], "known_error": "This method missed our pass mark against measurements at 300 K. For 11 impurities that give few free carriers, r²SCAN's added thermal resistivity is typically off by a factor of 1.6, either way, where the mark was 1.5. The worst three are off by 2.5 to 3, and the conductivity itself typically by 22%. Of 21 pairs of their samples that differ clearly, 15 are in the right order. A twelfth impurity gave no result. It's much worse for dopants that give free carriers. For five in Si, 3C-SiC and GaN, the measured added resistivity is typically four times r²SCAN's, and can be far more, probably because the carriers' own scattering is left out. So these values aren't those of a crystal with that many free carriers. The change in the force constants is cut off beyond the nearest atoms, in every method alike. Against r²SCAN's own forces for a frozen sound wave, on ten dopants, that put the bonds' part of the scattering off by about 10% in the middle of the acoustic band, and by a typical factor of 1.5 (2.7 at worst) at the lowest frequencies tested, either way. Against published calculations of 12 defects, r²SCAN's added resistivity is within 40% for nine. For three shallow dopants it's about two to four times smaller than theirs, which we haven't explained."}, "results": {"r²SCAN": {"mean_conductivity_at_300_K_without_free_carriers_W_per_m_K": {"pure": 25.3, "1e17 per cm³": 25.3, "1e18 per cm³": 25.3, "1e19 per cm³": 24.9, "1e20 per cm³": 22.0, "1e21 per cm³": 14.1}, "defects_per_cm3_that_lower_it_by": {"a tenth": 7.2e+19, "half": "over 1e21"}, "with_1e20_defects_per_cm3": {"fall_at_300_K_percent": 13, "added_thermal_resistivity_at_300_K_m_K_per_kW": 5.9, "conductivity_at_300_K_with_part_of_the_scattering_W_per_m_K": {"the change of mass alone": 25.3, "the change of the bonds alone": 22.1}, "other_conductivities_W_per_m_K": {"at 200 K": {"pure": 42.9, "with_defects": 34.5}, "at 400 K": {"pure": 17.5, "with_defects": 15.9}, "at 600 K": {"pure": 10.3, "with_defects": 9.77}, "with boundaries that limit free paths to 20 nm, at 300 K": {"pure": 3.37, "with_defects": 3.17}, "with boundaries that limit free paths to 100 nm, at 300 K": {"pure": 7.73, "with_defects": 6.96}, "with boundaries that limit free paths to 1000 nm, at 300 K": {"pure": 16.4, "with_defects": 14.1}}, "below_which_half_of_the_heat_is_carried_by_relaxation_times_at_300_K": {"frequency_THz": {"pure": 1.1}, "free_path_nm": {"pure": 420}}, "mean_scattering_rates_of_phonons_at_300_K_per_ns": {"0.5 THz": {"by_the_defects": 0.0073, "by_their_mass_alone": 7.9e-05, "by_their_bonds_alone": 0.0072, "in_the_pure_crystal": 2.8}, "1 THz": {"by_the_defects": 0.48, "by_their_mass_alone": 0.0021, "by_their_bonds_alone": 0.47, "in_the_pure_crystal": 5.0}, "1.5 THz": {"by_the_defects": 8.0, "by_their_mass_alone": 0.032, "by_their_bonds_alone": 8.0, "in_the_pure_crystal": 29}, "2 THz": {"by_the_defects": 5.1, "by_their_mass_alone": 0.023, "by_their_bonds_alone": 5.2, "in_the_pure_crystal": 100}}}, "lowest_resonance": "none up to 2.8 THz, below which over 90% of the pure crystal's heat is carried", "the_guest's_neighbours": [{"to": "4 In", "distance_Å": 2.77, "stretching_constant_eV_per_Å2": 2.6}], "As's_neighbours_in_the_pure_crystal": [{"to": "4 In", "distance_Å": 2.65, "stretching_constant_eV_per_Å2": 5.2}], "principal_stiffnesses_against_moving_that_atom_alone_eV_per_Å2": {"Se": [6.0, 6.0, 6.0], "As in the pure crystal": [9.4, 9.4, 9.4]}}, "HSE06": {"mean_conductivity_at_300_K_without_free_carriers_W_per_m_K": {"pure": 28.4, "1e17 per cm³": 28.4, "1e18 per cm³": 28.4, "1e19 per cm³": 27.9, "1e20 per cm³": 24.7, "1e21 per cm³": 15.7}, "defects_per_cm3_that_lower_it_by": {"a tenth": 7.1e+19, "half": "over 1e21"}, "with_1e20_defects_per_cm3": {"fall_at_300_K_percent": 13, "added_thermal_resistivity_at_300_K_m_K_per_kW": 5.2, "conductivity_at_300_K_with_part_of_the_scattering_W_per_m_K": {"the change of mass alone": 28.4, "the change of the bonds alone": 24.8}, "other_conductivities_W_per_m_K": {"at 200 K": {"pure": 47.7, "with_defects": 38.6}, "at 400 K": {"pure": 19.9, "with_defects": 18.0}, "at 600 K": {"pure": 11.9, "with_defects": 11.2}, "with boundaries that limit free paths to 20 nm, at 300 K": {"pure": 3.5, "with_defects": 3.28}, "with boundaries that limit free paths to 100 nm, at 300 K": {"pure": 8.21, "with_defects": 7.37}, "with boundaries that limit free paths to 1000 nm, at 300 K": {"pure": 18.0, "with_defects": 15.5}}, "below_which_half_of_the_heat_is_carried_by_relaxation_times_at_300_K": {"frequency_THz": {"pure": 1.1}, "free_path_nm": {"pure": 470}}, "mean_scattering_rates_of_phonons_at_300_K_per_ns": {"0.5 THz": {"by_the_defects": 0.0063, "by_their_mass_alone": 6.9e-05, "by_their_bonds_alone": 0.0062, "in_the_pure_crystal": 2.5}, "1 THz": {"by_the_defects": 0.34, "by_their_mass_alone": 0.0017, "by_their_bonds_alone": 0.33, "in_the_pure_crystal": 4.1}, "1.5 THz": {"by_the_defects": 6.4, "by_their_mass_alone": 0.024, "by_their_bonds_alone": 6.3, "in_the_pure_crystal": 23}, "2 THz": {"by_the_defects": 7.5, "by_their_mass_alone": 0.028, "by_their_bonds_alone": 7.5, "in_the_pure_crystal": 88}}}, "lowest_resonance": "none up to 2.9 THz, below which over 90% of the pure crystal's heat is carried", "the_guest's_neighbours": [{"to": "4 In", "distance_Å": 2.76, "stretching_constant_eV_per_Å2": 2.5}], "As's_neighbours_in_the_pure_crystal": [{"to": "4 In", "distance_Å": 2.65, "stretching_constant_eV_per_Å2": 5.3}], "principal_stiffnesses_against_moving_that_atom_alone_eV_per_Å2": {"Se": [6.2, 6.2, 6.2], "As in the pure crystal": [9.8, 9.8, 9.8]}}, "PBEsol": {"mean_conductivity_at_300_K_without_free_carriers_W_per_m_K": {"pure": 21.6, "1e17 per cm³": 21.6, "1e18 per cm³": 21.5, "1e19 per cm³": 21.2, "1e20 per cm³": 18.9, "1e21 per cm³": 12.5}, "defects_per_cm3_that_lower_it_by": {"a tenth": 7.7e+19, "half": "over 1e21"}, "with_1e20_defects_per_cm3": {"fall_at_300_K_percent": 12, "added_thermal_resistivity_at_300_K_m_K_per_kW": 6.5, "conductivity_at_300_K_with_part_of_the_scattering_W_per_m_K": {"the change of mass alone": 21.5, "the change of the bonds alone": 18.9}, "other_conductivities_W_per_m_K": {"at 200 K": {"pure": 37.1, "with_defects": 30.1}, "at 400 K": {"pure": 14.6, "with_defects": 13.3}, "at 600 K": {"pure": 8.51, "with_defects": 8.08}, "with boundaries that limit free paths to 20 nm, at 300 K": {"pure": 3.21, "with_defects": 3.01}, "with boundaries that limit free paths to 100 nm, at 300 K": {"pure": 7.06, "with_defects": 6.35}, "with boundaries that limit free paths to 1000 nm, at 300 K": {"pure": 14.2, "with_defects": 12.3}}, "below_which_half_of_the_heat_is_carried_by_relaxation_times_at_300_K": {"frequency_THz": {"pure": 1.0}, "free_path_nm": {"pure": 360}}, "mean_scattering_rates_of_phonons_at_300_K_per_ns": {"0.5 THz": {"by_the_defects": 0.0088, "by_their_mass_alone": 9.6e-05, "by_their_bonds_alone": 0.0086, "in_the_pure_crystal": 3.2}, "1 THz": {"by_the_defects": 0.83, "by_their_mass_alone": 0.003, "by_their_bonds_alone": 0.81, "in_the_pure_crystal": 7.5}, "1.5 THz": {"by_the_defects": 13, "by_their_mass_alone": 0.043, "by_their_bonds_alone": 13, "in_the_pure_crystal": 40}, "2 THz": {"by_the_defects": 5.1, "by_their_mass_alone": 0.026, "by_their_bonds_alone": 5.4, "in_the_pure_crystal": 110}}}, "lowest_resonance": "none up to 2.6 THz, below which over 90% of the pure crystal's heat is carried", "the_guest's_neighbours": [{"to": "4 In", "distance_Å": 2.76, "stretching_constant_eV_per_Å2": 2.7}], "As's_neighbours_in_the_pure_crystal": [{"to": "4 In", "distance_Å": 2.65, "stretching_constant_eV_per_Å2": 5.2}], "principal_stiffnesses_against_moving_that_atom_alone_eV_per_Å2": {"Se": [5.9, 5.9, 5.9], "As in the pure crystal": [9.1, 9.1, 9.1]}}}, "agreement": "At 300 K, 1e20 of these defects per cm³ lower the mean conductivity by 13% in r²SCAN, 13% in HSE06 and 12% in PBEsol. So the methods roughly agree on the added resistivity, whose largest value is 1.23 times the smallest. Beside that of the As that it replaces, the guest's mean stiffness is 36% lower in r²SCAN, 36% lower in HSE06 and 35% lower in PBEsol. In every method the change of the bonds alone scatters more than that of mass. None of them has a resonance in the range that was searched.", "structure": {"host": {"cell_in_Å": {"r²SCAN": {"a": 6.131}, "HSE06": {"a": 6.109}, "PBEsol": {"a": 6.123}}, "sites_in_r²SCAN": [["In", "4a", 0.0, 0.0, 0.0], ["As", "4c", 0.25, 0.25, 0.25]], "starting_structure": "a measured one from the Crystallography Open Database"}, "the_guest's_place_in_r²SCAN_as_fractions_of_the_cell": [0.25, 0.25, 0.25], "nearby_atoms_in_r²SCAN_in_Å_from_the_guest_with_x_along_a_and_y_in_the_plane_of_a_and_b": [["Se", 0.0, 0.0, 0.0], ["In", -1.6, -1.6, -1.6], ["In", 1.6, 1.6, -1.6], ["In", 1.6, -1.6, 1.6], ["In", -1.6, 1.6, 1.6], ["As", 3.07, 3.07, 0.02], ["As", -3.07, -3.07, 0.02], ["As", -3.07, 0.02, -3.07], ["As", -0.02, 3.07, -3.07], ["As", 3.07, 0.02, 3.07], ["As", -0.02, -3.07, 3.07], ["As", 3.07, -3.07, -0.02], ["As", 0.02, -3.07, -3.07], ["As", 3.07, -0.02, -3.07], ["As", -3.07, 3.07, -0.02], ["As", -3.07, -0.02, 3.07], ["As", 0.02, 3.07, 3.07]]}, "notes": {"on all the methods": ["These values are for this defect alone, spread at random, with no clusters or precipitates. The higher concentrations may be far more than the crystal can dissolve.", "A charged defect comes with free carriers or with other defects that balance its charge, and their own scattering is left out, as is any heat that carriers conduct. For a shallow dopant, the free carriers can scatter more than the dopant does.", "The charge's pull on the ions is included only within the supercell. In 16 tests in r²SCAN, carrying it on to 11 Å by Coulomb's law typically raised the added resistivity by about 10% (from −4 to +21%), so it's probably a little low here, unless other charges screen that pull. The rates at the lowest frequencies typically rose by half, and at most nearly threefold, while some others fell. In 56 more tests it moved the lowest resonance by over 10% in about a tenth, and at most by a factor of two.", "Spin–orbit coupling is left out.", "In r²SCAN, the added resistivity at 1e20 per cm³ changes by 1.5% without the finest mesh of wavevectors, by relaxation times, and by 8% if the second neighbours' own force constants come from the strain alone.", "The pure crystal's band gap closes, or nearly so, at Γ in r²SCAN and PBEsol. The supercells' k-points avoid Γ, and have a gap.", "The pure crystal's own force constants and scattering rates were calculated once beforehand, in 125 core-hours, which the runs below leave out.", "VASP prints its BRMIX warning once in a charged cell's first, rough run, since that starts from neutral atoms' density. That one is harmless."]}, "run_times": ["r²SCAN relaxation in VASP, 7 runs (64 to 216 atoms): 415 to 1,597 s each on 32 vCPUs (AMD EPYC, Intel Xeon).", "r²SCAN relaxation in VASP (64 atoms): 75 s on 16 vCPUs (AMD EPYC).", "r²SCAN force constants in VASP (64 atoms): 753 s on 16 vCPUs (AMD EPYC).", "the change in the force constants, and the supercell's stability, 4 runs: 1 to 2 s each on 4 vCPUs (AMD EPYC, Intel Xeon).", "r²SCAN force constants in VASP, 2 runs (216 atoms): 1,573 to 2,052 s each on 32 vCPUs (AMD EPYC, Intel Xeon).", "the T-matrix, and the Boltzmann equation in phono3py, 3 runs: 354 to 411 s each on 16 vCPUs (AMD EPYC, Intel Xeon).", "the scattering's phase shifts, for any resonances, 3 runs: 79 to 103 s each on 16 vCPUs (AMD EPYC, Intel Xeon).", "HSE06 relaxation in VASP (64 atoms): 311 s on 16 vCPUs (AMD EPYC).", "HSE06 force constants in VASP (64 atoms): 1,368 s on 16 vCPUs (AMD EPYC).", "PBEsol relaxation in VASP (64 atoms): 58 s on 16 vCPUs (AMD EPYC).", "PBEsol force constants in VASP (64 atoms): 198 s on 16 vCPUs (AMD EPYC)."]}